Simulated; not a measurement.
{"property": "adsorption energy", "adsorbate": "SnEt4", "adsorbate_name": "tetraethyltin", "adsorbate_formula": "C8H20Sn", "surface": "bare Cu(111)", "series": ["Adsorption of compounds of Sn on bare Cu(111), changing the ligands", "Adsorption of SnEt4 on the metals, nitrides and oxides that meet in selective deposition, changing the surface"], "definition": "The energy of the slab with one adsorbate, less those of the relaxed clean slab and the free adsorbate, so that a negative one means binding. It has no zero-point, thermal or spin–orbit term.", "method": "Plane-wave PAW DFT, with a dipole correction and Gaussian smearing of 0.2 eV, extrapolated to none. r²SCAN+rVV10 relaxed the slabs at a cutoff of 570 eV with a shifted 2×2 mesh, and their energies are single points with a shifted 3×3 mesh. rev-vdW-DF2 and vdW-DF2 each relaxed the lowest structure and its references again, with no search of its own (so a looser form may be lower in it) and with the slab scaled to its own lattice, at 510 eV (570 for vdW-DF2). The free adsorbate is in a box, at Γ with 0.01 eV of smearing, relaxed from a conformer that the learned potential OrbMol chose. The DFT code's cutoffs are the middle of a smooth edge, and its single points have its search for lower electronic states. The slab's runs have no spin.", "slab": "The slab was cut from the bulk crystal, with 4 atomic layers. The lowest 2 are held at the bulk's places. Its pattern was then repeated in a wider cell. Its cell has 108 Cu, and one adsorbate on one side, which is 0.67 per nm².", "search": "The learned potential PET-MAD with D3 and another learned potential proposed poses from 240 starts and 48 further moves. DFT took a few steps in 10 trials, and went on to relax 4. The search was for the whole molecule, and didn't look for its reactions, whose products may lie much lower. Starts were put in contact, so a barrier may lie between the gas and a structure here.", "known_errors": "Against 16 measured energies of NH₃ and small organic molecules on Cu, Ag, Au and Pt, r²SCAN+rVV10 failed our check. It missed them by 0.22 eV on average (31% of their mean), always binding too strongly, and changes between like cases by 0.22 eV (42%). The other methods' errors in the energies were 11% in rev-vdW-DF2, 34% in vdW-DF2 and 55% in RPBE (4 cases). None of those adsorbates had Sn. Against the RPA on its own structures, on Cu, Ru, Mo and TiN, r²SCAN+rVV10 bound molecules more strongly by 0.42 eV on average (44%, in 38 cases), and atoms and radicals by 0.45 eV (12%, in 17). rev-vdW-DF2 did so by 21% and 13%. In 70 random cases, two searches that were at least as thorough as this one differed by over 0.05 eV in five (by up to 1.2 eV, or about 50%), and in a sixth only one of them found a minimum with the molecule whole. So a lower structure is missed in a few per cent or more. In 25 cases, 1.3 to 2 times the area moved the energy by 0.02 eV on average (1%), and 0.19 at most. On ten metallic faces two more held layers moved CO's and O's energies by 0.06 eV on average (2%), and by 0.13 at most.", "adsorption_energy_eV": {"r²SCAN+rVV10": -0.96, "rev-vdW-DF2": -0.73, "vdW-DF2": -0.65}, "agreement": "The 3 functionals agree on the sign. They span 0.31 eV, or 32% of r²SCAN+rVV10's value.", "log10_of_the_desorption_rate_per_s": {"about": "Only an estimate, which takes the binding energy for the barrier. Its prefactor of 1e16 per second is assumed, and could be off by two or three powers of ten. Each 0.1 eV of error in the energy is about another, and r²SCAN+rVV10 mostly binds too strongly, so the true rate is probably higher, and may lie outside the range. A reaction may come first.", "150 °C": {"r²SCAN+rVV10": 5, "range_over_the_functionals": [5, 8]}, "300 °C": {"r²SCAN+rVV10": 8, "range_over_the_functionals": [8, 10]}}, "in_r²SCAN+rVV10": {"geometry": {"about": "A bond here is a distance within 0.4 Å of the sum of two covalent radii, or 0.3 Å with H, and a partial one within about 0.7 Å.", "binding": "Its H is near enough to the surface's Cu for a long or partial bond.", "bonds_to_the_surface": {"adsorbate H (which had bonds to 1 C) to surface Cu": {"ang": [2.31], "bond_index_ICOBI": [0.02]}}, "height_of_its_lowest_C_over_the_outermost_Cu_ang": 3.27, "its_most_changed_bonds_free_and_adsorbed_ang": {"C–H": [[1.093, 1.103], [1.093, 1.103], [1.093, 1.102], [1.092, 1.098]]}, "largest_move_in_the_slab_but_for_H_ang": {"Cu": 0.02}, "shortest_distance_to_its_periodic_images_ang": 6.85}, "parts_of_the_energy_eV": {"straining_the_slab": 0.0, "straining_the_adsorbate": 0.03, "joining_the_two_in_those_shapes": -0.99}, "rVV10's_term_within_the_whole_eV": -0.65, "bader_charges_e": {"net_on_the_adsorbate's_atoms": -0.08, "at_its_closest_bonds_before_and_after": {"adsorbate H (which had bonds to 1 C)": [-0.02, -0.04], "surface Cu": [-0.03, 0.0]}}, "dipole_of_the_free_adsorbate_debye": 0.14, "work_function_clean_and_covered_eV": [4.94, 4.46], "d_band_centre_of_the_clean_site_from_the_fermi_level_eV": {"Cu": -2.6}, "other_relaxed_structures": [{"binding": "Its H is near enough to the surface's Cu for a long or partial bond.", "closest_bonds": ["adsorbate H (which had bonds to 1 C) to surface Cu, 2.12 Å"], "energy_from_the_same_zero_eV": -0.93}], "structure": {"about": "In Å, from the slab's nearest atom, with z along the outward normal.", "cell_ang": [[13.081, 0.0, 0.0], [-6.541, 11.329, 0.0], [0.0, 0.0, 30.0]], "adsorbate": ["Sn -2.15 -1.28 4.02", "C -0.31 -3.68 3.31", "C -1.79 -3.31 3.31", "H 0.28 -2.99 2.70", "H 0.11 -3.65 4.32", "H -0.14 -4.69 2.92", "H -2.38 -4.00 3.92", "H -2.21 -3.37 2.29", "C -3.39 -1.89 6.79", "C -2.12 -1.28 6.19", "H -4.28 -1.33 6.49", "H -3.54 -2.92 6.47", "H -3.36 -1.90 7.88", "H -1.24 -1.84 6.51", "H -1.99 -0.25 6.52", "C -1.02 1.52 3.31", "C -0.59 0.06 3.30", "H -0.24 2.18 2.91", "H -1.25 1.86 4.32", "H -1.92 1.68 2.70", "H -0.34 -0.27 2.27", "H 0.31 -0.10 3.89", "C -5.12 -1.74 3.26", "C -4.11 -0.61 3.35", "H -5.30 -2.20 4.24", "H -4.78 -2.55 2.60", "H -6.09 -1.40 2.87", "H -3.96 -0.14 2.36", "H -4.45 0.18 4.02"], "nearest_atoms_of_the_slab": ["Cu 0.00 0.00 0.00", "Cu -2.19 -3.78 0.00", "Cu -4.36 0.01 0.00", "Cu -4.37 -2.52 -0.01", "Cu -2.19 1.27 -0.01", "Cu 0.00 -2.52 -0.02", "Cu -6.55 -1.25 -0.01", "Cu 0.00 -5.04 -0.01", "Cu 0.00 2.53 -0.01", "Cu -2.19 -1.26 -0.02", "Cu -6.55 -3.78 -0.01", "Cu 2.18 -3.77 -0.01", "Cu -2.19 3.78 -0.01", "Cu 2.18 -1.26 0.00", "Cu -4.37 -5.04 0.00", "Cu -4.37 2.53 0.00", "Cu -2.19 -6.29 0.00", "Cu 2.18 1.26 0.00", "Cu -6.55 1.26 0.00"]}}, "as_the_other_functionals_relaxed_it": {"rev-vdW-DF2": {"lattice_longer_by_percent": 1.3, "binding": "No atom of it is within bonding distance of the surface, and it has no ordinary hydrogen bond.", "distance_from_its_H_to_Cu_ang": 2.38}, "vdW-DF2": {"lattice_longer_by_percent": 5.4, "binding": "No atom of it is within bonding distance of the surface, and it has no ordinary hydrogen bond.", "distance_from_its_H_to_Cu_ang": 2.67}}, "orbital_levels_from_the_vacuum_eV": {"about": "An empty level within 1.2 eV of the vacuum is left out.", "r²SCAN+rVV10": {"free_adsorbate": {"highest_filled": -6.04}}}, "runs_below": "They are those on the slab with its adsorbate, and any that ran out of memory. The references' had like inputs, and are left out with their warnings. The first steps were stopped after six on purpose, which the DFT code can call a failure.", "run_times": ["run in the DFT code that needed more memory, 2 runs: 44 to 165 s each on 8 vCPUs (AMD EPYC).", "relaxations with a learned potential, and not DFT (137 atoms): 34 s on one shared H100.", "search for poses with the learned potential PET-MAD-S 1.6.0 and D3 (137 atoms): 2,124 s on 16 vCPUs (AMD EPYC).", "r²SCAN+rVV10 first steps from several poses in the DFT code, 3 runs (137 atoms): 1,614 to 3,904 s each on 8 vCPUs (AMD EPYC).", "r²SCAN+rVV10 relaxation, 4 runs (137 atoms): 259 to 777 s each on 8 vCPUs (AMD EPYC).", "r²SCAN+rVV10 single point, 4 runs (137 atoms): 717 to 1,605 s each on 16 vCPUs (AMD EPYC).", "rev-vdW-DF2 relaxation (137 atoms): 641 s on 8 vCPUs (AMD EPYC).", "rev-vdW-DF2 single point (137 atoms): 167 s on 16 vCPUs (AMD EPYC).", "vdW-DF2 relaxation (137 atoms): 633 s on 16 vCPUs (AMD EPYC).", "vdW-DF2 single point (137 atoms): 145 s on 32 vCPUs (Intel Xeon)."]}